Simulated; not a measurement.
{"title": "Ligand's substitution by a radical, on α-cristobalite SiO₂(101) with 4.9 single silanols per nm²: first W(NtBu)₂(NMe₂)₂ binds at O–H and loses NMe₂ as HNMe₂; and in this step the radical OH replaces the grafted group's NMe₂, which leaves as a radical", "sort": "ligand's substitution by a radical", "process": "Steps of this sort occur in a plasma's half-cycle of atomic layer deposition. These molecules and this surface are one of many combinations that were calculated for comparison, and need not be a working process.", "equation": "O–W(NtBu)₂(NMe₂)* + OH → O–W(NtBu)₂(OH)* + NMe₂", "notation": "A star marks what is bound to the surface. The atoms before a grafted atom count the surface's hydrogens that its ligands have taken, and it may be bonded to more. NtBu is tert-butylimido and NMe₂ is dimethylamido.", "surface": "α-cristobalite SiO₂(101) with 4.9 single silanols per nm², carrying the product of O–H* + W(NtBu)₂(NMe₂)₂ → O–W(NtBu)₂(NMe₂)* + HNMe₂. Its W atom is bonded to one O of the face's own", "molecules": ["W(NtBu)₂(NMe₂)₂, bis(tert-butylimido)bis(dimethylamido)tungsten (BTBMW)", "OH, hydroxyl radical"], "series": [{"series": "on α-cristobalite SiO₂(101) with 4.9 single silanols per nm²: first W(NtBu)₂(NMe₂)₂ binds at O–H and loses NMe₂ as HNMe₂; and in this step the radical R replaces the grafted group's NMe₂, which leaves as a radical", "what_changes": "the radical R", "here": "OH"}], "method": {"slab": "The slab was cut from the bulk crystal, with two sheets of tetrahedra. Its lowest layers are held at the bulk's places, and their cut bonds are capped with H. Its top was annealed with the learned potential PET-MAD-S 1.6, and r²SCAN+rVV10 then chose among several forms. The cell has r²SCAN+rVV10's own lattice constants. For this record DFT relaxed all but the 40 held atoms of the slab's 149 (WSi₃₂C₁₀H₃₉N₃O₆₄), in a periodic cell of 12.86 by 12.86 Å at 99° (1.63 nm²) that is 27.5 Å high.", "dft": "Plane-wave PAW DFT in our DFT code, with a cutoff of 540 eV (around which the plane waves fade out), the Γ point alone, Gaussian smearing of 0.01 eV and a dipole correction. Each gas is one molecule in a box, at the same cutoff. Structures were converged on r²SCAN+rVV10's own forces, to 0.03 eV/Å unless a doubt says otherwise, by our optimiser, in which a learned potential only chooses the next point. Each energy is then a single point with a search for lower electronic states, magnetic ones included. The values in HSE06-D3(BJ), rev-vdW-DF2, RPBE and ωB97M-V are such single points on r²SCAN+rVV10's structures, and not those methods' own minima or saddles. RPBE has no dispersion term, so can put a state that dispersion binds, as it does a large adsorbed molecule, far too high.", "search": "The radical was set down by rule at the most open site, and the path was sought in DFT from there. A wider search, with a learned potential, gave no path that DFT followed without other bonds changing. Each saddle has a negative curvature in DFT, and was followed down on both sides. Another path, or another reaction altogether, may exist.", "zero_point_terms": "They are harmonic, from the vibrations of 15 atoms at and around the reacting bonds, with all the others held. Each is for r²SCAN+rVV10's own states, and needn't suit a method whose value is between others.", "warnings": "The optimiser's points go through the program's interface for dynamics, which can warn of a trajectory's energy whenever the search jumps to an unrelated structure. A real change of electronic state at a given structure shows against its single point, and is then listed as a doubt."}, "known_errors": ["This sort of step hasn't been checked against measurements. Where 17 of our saddles' energies from the gas were set against experiments, mostly for small molecules on silicon and metals, r²SCAN+rVV10 was off by 0.38 eV on average (70% of their mean size), and too low in 16. On the same structures the error was 0.30 eV (55%) in rev-vdW-DF2, 0.28 eV (51%) in RPBE.", "On our structures, mostly of non-metals, VASP's single points repeated 133 of r²SCAN+rVV10's barriers to 0.008 eV on average (1% of their mean size), and 159 reaction energies to 0.012 eV (1%). A finer k-mesh moved such values by under 0.01 eV on average (under 1%), and by 0.17 eV at most.", "Energies are electronic ones, extrapolated to no smearing, with no zero-point, thermal or entropy terms and no spin–orbit coupling. They hold for this slab and coverage, and the slab's size wasn't varied for this case."], "doubts": ["Some of these results are doubtful; see the notes after them."], "reacting_bonds": {"site_and_mechanism": "at the grafted W", "bonds_to_form": ["W112–O150"], "bonds_to_break": ["W112–N142"]}, "outcome": "One saddle was found on the path. The path's largest rise is from the path's start to the products apart.", "values": [{"quantity": "barrier", "definition": "The energy of the saddle less that of the path's start.", "eV": {"r²SCAN+rVV10": 0.51, "HSE06-D3(BJ)": 0.41, "rev-vdW-DF2": 0.45, "RPBE": 0.06, "ωB97M-V": 0.45}, "agreement": "The slab's 4 methods with dispersion span 0.10 eV, or 20% of r²SCAN+rVV10's value.", "zero_point_term_to_add_eV": {"r²SCAN+rVV10": -0.07}}, {"quantity": "saddle's energy from the gas", "definition": "The energy of the saddle less that of the reactants apart. It's negative where the saddle lies below the gas's level.", "eV": {"r²SCAN+rVV10": -1.48, "HSE06-D3(BJ)": -1.24, "rev-vdW-DF2": -1.43, "RPBE": -0.92, "ωB97M-V": -1.32}, "agreement": "The slab's 4 methods with dispersion agree on the sign, and span 0.24 eV, or 16% of r²SCAN+rVV10's value. RPBE, without dispersion, has the same sign as r²SCAN+rVV10.", "zero_point_term_to_add_eV": {"r²SCAN+rVV10": 0.06}}, {"quantity": "reverse barrier", "definition": "The energy of the saddle less that of the path's end.", "eV": {"r²SCAN+rVV10": 0.27, "HSE06-D3(BJ)": 0.39, "rev-vdW-DF2": 0.34, "RPBE": 0.63, "ωB97M-V": 0.28}, "agreement": "The slab's 4 methods with dispersion span 0.12 eV, or 44% of r²SCAN+rVV10's value.", "zero_point_term_to_add_eV": {"r²SCAN+rVV10": 0.0}}, {"quantity": "largest rise", "definition": "Each method's own largest rise from one state to a later one, between the reactants and the products, among the states that it calculated. In r²SCAN+rVV10 it's from the path's start to the products apart.", "eV": {"r²SCAN+rVV10": 0.93, "HSE06-D3(BJ)": 0.73, "rev-vdW-DF2": 0.78, "RPBE": 0.15, "ωB97M-V": 0.83}, "agreement": "The slab's 4 methods with dispersion span 0.20 eV, or 22% of r²SCAN+rVV10's value.", "zero_point_term_to_add_eV": {"r²SCAN+rVV10": -0.13}}, {"quantity": "adsorption energy, with the surface already a radical", "definition": "The energy of the path's start less that of the reactants apart. In that state the surface already has unpaired spins, so the gas isn't merely adsorbed. That state is only where the aimed path led.", "eV": {"r²SCAN+rVV10": -2.0, "HSE06-D3(BJ)": -1.66, "rev-vdW-DF2": -1.87, "RPBE": -0.98, "ωB97M-V": -1.78}, "agreement": "The slab's 4 methods with dispersion agree on the sign, and span 0.34 eV, or 17% of r²SCAN+rVV10's value. RPBE, without dispersion, has the same sign as r²SCAN+rVV10.", "zero_point_term_to_add_eV": {"r²SCAN+rVV10": 0.13}}, {"quantity": "reaction energy", "definition": "The energy of the products apart less that of the reactants apart. It's negative where the step releases energy. The surface after was relaxed from this path's end, and may not be in its lowest form.", "eV": {"r²SCAN+rVV10": -1.07, "HSE06-D3(BJ)": -0.93, "rev-vdW-DF2": -1.1, "RPBE": -1.41, "ωB97M-V": -0.94}, "agreement": "The slab's 4 methods with dispersion agree on the sign, and span 0.17 eV, or 16% of r²SCAN+rVV10's value. RPBE, without dispersion, has the same sign as r²SCAN+rVV10.", "zero_point_term_to_add_eV": {"r²SCAN+rVV10": -0.01}}, {"quantity": "reaction energy to the lowest product found", "definition": "The same equation's energy, to the lowest product of a separate search over sites and conformers, which a learned potential proposed and DFT relaxed. No path to that product was calculated. This case's series take this value. Its route or site, before it relaxed: at the grafted W. In it W112 is bonded to N131, N117, O98 and O150; O150 is bonded to H151 and W112.", "eV": {"r²SCAN+rVV10": -1.17, "HSE06-D3(BJ)": -1.04, "rev-vdW-DF2": -1.17, "RPBE": -1.5, "ωB97M-V": -1.04}, "agreement": "The slab's 4 methods with dispersion agree on the sign, and span 0.13 eV, or 11% of r²SCAN+rVV10's value. RPBE, without dispersion, has the same sign as r²SCAN+rVV10."}, {"quantity": "reaction energy before anything leaves", "definition": "The energy of the path's end less that of the reactants apart.", "eV": {"r²SCAN+rVV10": -1.75, "HSE06-D3(BJ)": -1.63, "rev-vdW-DF2": -1.76, "RPBE": -1.55, "ωB97M-V": -1.6}, "agreement": "The slab's 4 methods with dispersion agree on the sign, and span 0.16 eV, or 9% of r²SCAN+rVV10's value. RPBE, without dispersion, has the same sign as r²SCAN+rVV10.", "zero_point_term_to_add_eV": {"r²SCAN+rVV10": 0.06}}, {"quantity": "desorption energy of what leaves", "definition": "The energy of the products apart less that of the path's end. It includes the surface's relaxation afterwards, and no barrier to it was searched for.", "eV": {"r²SCAN+rVV10": 0.68, "HSE06-D3(BJ)": 0.71, "rev-vdW-DF2": 0.67, "RPBE": 0.15, "ωB97M-V": 0.66}, "agreement": "The slab's 4 methods with dispersion agree on the sign, and span 0.05 eV, or 7% of r²SCAN+rVV10's value. RPBE, without dispersion, has the same sign as r²SCAN+rVV10.", "zero_point_term_to_add_eV": {"r²SCAN+rVV10": -0.06}}], "rate_constants": {"about": "log₁₀ of rates in s⁻¹ over one saddle at one site, by harmonic transition-state theory. Each takes its method's energies, and r²SCAN+rVV10's quantum vibrations of the atoms that the zero-point terms cover, with those under 50 cm⁻¹ raised to that. The spread is that of the methods with dispersion. It isn't the whole error, since tunnelling, other paths, anharmonic motion and the other atoms' entropy are left out. None is given where a barrier is too low for the theory, or from a molecule that the method binds by under 3kT. They haven't been checked against measurements, and aren't rates of growth or etching.", "tables": [{"of": "From the path's start over the saddle. The molecule can desorb instead, so this doesn't rank gases by how readily they react. The products lie above this saddle, so the whole step can be far slower.", "rates": [{"celsius": 100, "log10_per_second": {"r²SCAN+rVV10": 7.1, "HSE06-D3(BJ)": 8.5, "rev-vdW-DF2": 8.0, "RPBE": null, "ωB97M-V": 8.0}, "spread_in_decades": 1.4}, {"celsius": 200, "log10_per_second": {"r²SCAN+rVV10": 8.5, "HSE06-D3(BJ)": 9.6, "rev-vdW-DF2": 9.2, "RPBE": null, "ωB97M-V": 9.2}, "spread_in_decades": 1.1}, {"celsius": 300, "log10_per_second": {"r²SCAN+rVV10": 9.4, "HSE06-D3(BJ)": 10.3, "rev-vdW-DF2": 10.0, "RPBE": null, "ωB97M-V": 10.0}, "spread_in_decades": 0.9}, {"celsius": 400, "log10_per_second": {"r²SCAN+rVV10": 10.1, "HSE06-D3(BJ)": 10.8, "rev-vdW-DF2": 10.6, "RPBE": null, "ωB97M-V": 10.5}, "spread_in_decades": 0.7}]}, {"of": "Backwards from the path's end over the saddle. The molecule can desorb instead, so this doesn't rank gases by how readily they react.", "rates": [{"celsius": 100, "log10_per_second": {"r²SCAN+rVV10": 8.3, "HSE06-D3(BJ)": 6.6, "rev-vdW-DF2": 7.3, "RPBE": null, "ωB97M-V": 8.2}, "spread_in_decades": 1.7}, {"celsius": 200, "log10_per_second": {"r²SCAN+rVV10": 9.0, "HSE06-D3(BJ)": 7.7, "rev-vdW-DF2": 8.3, "RPBE": null, "ωB97M-V": 8.9}, "spread_in_decades": 1.3}, {"celsius": 300, "log10_per_second": {"r²SCAN+rVV10": 9.5, "HSE06-D3(BJ)": 8.4, "rev-vdW-DF2": 8.9, "RPBE": null, "ωB97M-V": 9.5}, "spread_in_decades": 1.1}, {"celsius": 400, "log10_per_second": {"r²SCAN+rVV10": 9.9, "HSE06-D3(BJ)": 8.9, "rev-vdW-DF2": 9.3, "RPBE": null, "ωB97M-V": 9.8}, "spread_in_decades": 1.0}]}]}, "notes": ["Where two minima follow each other on the path, the saddle between them wasn't located. They can differ in conformation or in bonding."], "states": {"about": "All of these are r²SCAN+rVV10's, unless a key names another method. An atom's number is its place in the cell, and a bonded neighbour is any atom within about 1.3 times the sum of the covalent radii, which at a saddle can be a mere contact. Energies count from the surface before the step, with any arriving gas far away. An imaginary wavenumber is from DFT's curvature along a direction that the optimiser's model gave, so its size is a lower limit. Stiff vibrations are the harmonic ones above 1300 cm⁻¹, of the atoms around the reacting bonds alone. Atoms' moments are Hirshfeld's. A slab's gap and edges are those of the whole thin slab at its k-points, surface states and underside included, so they aren't the material's own. Where a molecule has no bound empty level, its LUMO is a state of its box. The dipole is the whole cell's, and is positive where its positive end is on top.", "in_order": [{"state": "the surface before the step", "is": "a minimum", "lengths_Å": {"W112–N142": 1.94}, "bonded_neighbours_Å": {"W112": "N131 1.75, N117 1.79, N142 1.94, O98 1.91", "N142": "C143 1.45, C141 1.46, W112 1.94"}, "bader_charges_e": {"W112": 2.58, "N142": -1.21}, "gap_eV": {"r²SCAN+rVV10": 4.22, "HSE06-D3(BJ)": 5.12}, "band_edges_from_the_vacuum_eV": {"r²SCAN+rVV10": {"highest_filled": -5.59, "lowest_empty": -1.37}, "HSE06-D3(BJ)": {"highest_filled": -6.17, "lowest_empty": -1.05}}, "dipole_e_Å": 0.45}, {"state": "the arriving gas", "is": "a molecule of HO", "stiff_vibrations_per_cm": [3717], "bonded_neighbours_Å": {"O150": "H151 0.97"}, "bader_charges_e": {"O150": -0.56}, "moments_muB": {"molecule": 1.0, "O150": 0.96}, "homo_lumo_gap_eV": {"r²SCAN+rVV10": 2.34, "HSE06-D3(BJ)": 4.1}}, {"state": "the path's start", "is": "a minimum", "energy_eV": -2.0, "lengths_Å": {"W112–O150": 1.97, "W112–N142": 2.27}, "bonded_neighbours_Å": {"W112": "N131 1.76, N117 1.79, N142 2.27, O98 1.95, O150 1.97", "N142": "C141 1.43, C143 1.44, W112 2.27", "O150": "H151 0.96, W112 1.97"}, "bader_charges_e": {"W112": 2.66, "N142": -0.92, "O150": -1.17, "sum over the atoms from the gas": -0.6}, "moments_muB": {"cell": 1.0, "N142": 0.69}, "gap_eV": {"r²SCAN+rVV10": 1.53, "HSE06-D3(BJ)": 2.45}, "dipole_e_Å": 0.5}, {"state": "the saddle", "is": "a saddle", "energy_eV": -1.48, "lengths_Å": {"W112–O150": 1.92, "W112–N142": 3.14}, "angles_deg": {"N142–W112–O150": 57}, "imaginary_wavenumber_per_cm": 95, "bonded_neighbours_Å": {"W112": "N131 1.74, N117 1.78, O98 1.91, O150 1.92", "N142": "C143 1.43, C141 1.44", "O150": "H151 0.96, W112 1.92"}, "bader_charges_e": {"W112": 2.65, "N142": -0.85, "O150": -1.16}, "moments_muB": {"cell": 1.0, "N142": 0.68}, "gap_eV": {"r²SCAN+rVV10": 2.48, "HSE06-D3(BJ)": 3.47}, "dipole_e_Å": 0.68}, {"state": "intermediate 1", "is": "a minimum", "energy_eV": -1.71, "lengths_Å": {"W112–O150": 1.91, "W112–N142": 4.44}}, {"state": "the path's end", "is": "a minimum", "energy_eV": -1.75, "lengths_Å": {"W112–O150": 1.91, "W112–N142": 5.24}, "bonded_neighbours_Å": {"W112": "N131 1.74, N117 1.78, O98 1.89, O150 1.91", "N142": "C143 1.43, C141 1.43", "O150": "H151 0.96, W112 1.91"}, "bader_charges_e": {"W112": 2.67, "N142": -0.85, "O150": -1.15}, "moments_muB": {"cell": 1.0, "N142": 0.72}, "gap_eV": {"r²SCAN+rVV10": 2.56, "HSE06-D3(BJ)": 3.56}, "dipole_e_Å": 0.7}, {"state": "the surface after the step", "is": "a minimum", "lengths_Å": {"W112–O150": 1.9}, "stiff_vibrations_per_cm": [3834], "bonded_neighbours_Å": {"W112": "N131 1.74, N117 1.78, O98 1.89, O150 1.90", "O150": "H151 0.96, W112 1.90"}, "bader_charges_e": {"W112": 2.67, "O150": -1.15}, "gap_eV": {"r²SCAN+rVV10": 4.29, "HSE06-D3(BJ)": 5.26}, "band_edges_from_the_vacuum_eV": {"r²SCAN+rVV10": {"highest_filled": -6.0, "lowest_empty": -1.71}, "HSE06-D3(BJ)": {"highest_filled": -6.61, "lowest_empty": -1.35}}, "dipole_e_Å": 0.37}, {"state": "the leaving gas", "is": "a molecule of C₂H₆N", "bonded_neighbours_Å": {"N142": "C143 1.43, C141 1.43"}, "bader_charges_e": {"N142": -0.78}, "moments_muB": {"molecule": 1.0, "N142": 0.74}, "homo_lumo_gap_eV": {"r²SCAN+rVV10": 3.26, "HSE06-D3(BJ)": 4.39}}]}, "structures": {"about": "Positions in Å of the reacting groups and the atoms that hold them, with the vacuum along +z. The slab is periodic in its plane, so two bonded atoms may be printed a cell apart. The minima and saddles are r²SCAN+rVV10's.", "the path's start": "O98 1.18 11.25 13.95; W112 1.56 11.65 15.82; N117 2.32 13.26 15.92; N131 2.77 10.43 16.22; C141 -1.63 11.46 15.43; N142 -0.58 12.39 15.74; C143 -1.00 13.51 16.53; H144 -2.46 11.97 14.93; H145 -1.26 10.65 14.80; H146 -2.01 11.04 16.36; H147 -2.05 13.75 16.37; H148 -0.36 14.37 16.31; H149 -0.83 13.24 17.58; O150 0.66 11.37 17.54; H151 1.16 10.79 18.12", "the saddle": "O98 1.15 11.25 13.89; W112 1.55 11.46 15.75; N117 2.27 13.06 16.04; N131 2.64 10.19 16.21; C141 -2.30 12.06 15.82; N142 -1.20 12.99 15.71; C143 -1.17 13.93 16.79; H144 -3.21 12.57 15.47; H145 -2.14 11.20 15.18; H146 -2.48 11.74 16.85; H147 -2.17 14.32 17.02; H148 -0.49 14.75 16.55; H149 -0.81 13.43 17.70; O150 0.20 11.19 17.08; H151 0.21 10.33 17.50", "the path's end": "O98 1.28 11.32 13.80; W112 1.49 11.60 15.66; N117 2.45 13.06 15.96; N131 2.16 10.17 16.39; C141 -4.52 12.00 15.32; N142 -3.56 12.99 15.69; C143 -3.31 13.07 17.10; H144 -5.52 12.26 15.71; H145 -4.60 11.92 14.24; H146 -4.28 11.01 15.74; H147 -4.14 13.61 17.58; H148 -2.38 13.61 17.28; H149 -3.26 12.08 17.57; O150 -0.19 11.91 16.52; H151 -0.62 11.14 16.90"}, "notes_on_the_results": {"doubts": ["In the path's start the surface's own atoms have moments of 1.0 μB in all, where they had almost none. So an electron has already passed, or a bond has opened, and any value that counts from that state isn't from the unreacted gas.", "The radical takes a hydrogen bond from a surface OH neither at the path's start nor at its top saddle. "]}, "run_times": ["search for the lowest product with the learned potential PET-MAD and D3(BJ), 2 runs (151 to 159 atoms): 627 to 858 s each on 16 vCPUs (AMD EPYC).", "first guesses at the step's saddles with the learned potential PET-MAD and D3(BJ) (159 atoms): 710 s on 16 vCPUs (AMD EPYC).", "relaxations with a learned potential, and not DFT (149 atoms): 48 s on one shared H100.", "checks of the proposed structures with the learned potential PET-MAD and D3(BJ) (159 atoms): 83 s on 8 vCPUs (AMD EPYC).", "r²SCAN+rVV10 relaxation in our DFT code, with the learned potential PET-MAD choosing the steps, 10 runs (112 to 149 atoms): 32 to 474 s each on 16 vCPUs (AMD EPYC, Intel Xeon).", "r²SCAN+rVV10 single point in our DFT code, with a search for lower electronic states, 14 runs (112 to 151 atoms): 43 to 499 s each on 16 vCPUs (AMD EPYC, AMD EPYC 9755, Intel Xeon).", "r²SCAN+rVV10 relaxation of a molecule in our DFT code, with the learned potential PET-MAD choosing the steps (47 atoms): 56 s on 16 vCPUs (AMD EPYC).", "r²SCAN+rVV10 single point of a molecule in our DFT code, with a search for lower electronic states (47 atoms): 54 s on 16 vCPUs (AMD EPYC).", "search for the step's paths with the learned potential PET-MAD and D3(BJ) (151 atoms): 14,304 s on 16 vCPUs (Intel Xeon).", "r²SCAN+rVV10 relaxation of a molecule in our DFT code, with the learned potential PET-MAD choosing the steps, 2 runs (2 to 9 atoms): 30 to 195 s each on 8 vCPUs (AMD EPYC).", "r²SCAN+rVV10 single point of a molecule in our DFT code, with a search for lower electronic states, 2 runs (2 to 9 atoms): 20 to 41 s each on 8 vCPUs (AMD EPYC).", "rev-vdW-DF2 single point of a molecule in our DFT code, with a search for lower electronic states, 2 runs (2 to 9 atoms): 20 to 27 s each on 8 vCPUs (AMD EPYC, AMD EPYC 9755).", "RPBE single point of a molecule in our DFT code, with a search for lower electronic states, 2 runs (2 to 9 atoms): 9 to 14 s each on 8 vCPUs (AMD EPYC, AMD EPYC 9755).", "HSE06-D3(BJ) single point of a molecule in our DFT code, with a search for lower electronic states, 2 runs (2 to 9 atoms): 11 to 17 s each on 8 vCPUs (AMD EPYC, AMD EPYC 9755).", "ωB97M-V single point of a molecule in our DFT code, with a search for lower electronic states, 2 runs (2 to 9 atoms): 33 to 81 s each on 8 vCPUs (AMD EPYC, AMD EPYC 9755).", "rev-vdW-DF2 single point in our DFT code, with a search for lower electronic states, 2 runs (142 to 149 atoms): 68 to 97 s each on 16 vCPUs (AMD EPYC, Intel Xeon).", "RPBE single point in our DFT code, with a search for lower electronic states, 2 runs (142 to 149 atoms): 45 to 62 s each on 16 vCPUs (AMD EPYC, Intel Xeon).", "HSE06-D3(BJ) single point in our DFT code, with a search for lower electronic states (149 atoms): 17 s on one H200.", "ωB97M-V single point in our DFT code, with a search for lower electronic states (149 atoms): 28 s on one H200.", "HSE06-D3(BJ) single point in our DFT code, with a search for lower electronic states (142 atoms): 18 s on one H100.", "ωB97M-V single point in our DFT code, with a search for lower electronic states (142 atoms): 31 s on one H100.", "r²SCAN+rVV10 force constants by finite differences in our DFT code, 6 runs (142 to 151 atoms): 589 to 2,391 s each on 16 vCPUs (AMD EPYC, AMD EPYC 9755, Intel Xeon).", "r²SCAN+rVV10 force constants by finite differences in our DFT code, 2 runs (2 to 9 atoms): 64 to 491 s each on 8 vCPUs (AMD EPYC, AMD EPYC 9755).", "r²SCAN+rVV10 search for saddles and their ends in our DFT code, with the learned potential PET-MAD choosing the steps (151 atoms): 3,126 s on 16 vCPUs (AMD EPYC).", "rev-vdW-DF2 single points on 4 structures in our DFT code, with a search for lower electronic states (151 atoms): 277 s on 16 vCPUs (AMD EPYC).", "RPBE single points on 4 structures in our DFT code, with a search for lower electronic states (151 atoms): 297 s on 16 vCPUs (Intel Xeon).", "HSE06-D3(BJ) single points on 4 structures in our DFT code, with a search for lower electronic states (151 atoms): 61 s on one H100.", "ωB97M-V single points on 4 structures in our DFT code, with a search for lower electronic states (151 atoms): 192 s on one H100."]}